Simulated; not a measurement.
{"formula": "MgSi2B12", "space_group": "Pnma", "property": "surface energy and band edges", "of": {"face": "(0 0 1)", "termination": "MgB6, with Si at 0.24 Å beneath it as cut"}, "method": {"name": "r²SCAN on a slab, with HSE06 for the band edges that are marked so", "program": "dft", "known_error": "In our tests on ten faces, ionisation energies were on average 0.4 eV off in HSE06 and 0.8 in r²SCAN, and up to 1.1 and 1.7 too low (MgO), and seven faces' affinities 0.3 and 0.4 eV off on average, and up to 0.9 and 1.2; the surface energy is untested."}, "notes": ["The band edges are the crystal's own, and leave out the face's states in the gap.", "The cut breaks 8.9 Mg–B (2.35 to 2.42 Å), 5.9 B–B (1.79 Å) and 5.9 Si–B (2.00 to 2.16 Å) bonds per nm², besides 3.0 Mg–Si (2.64 Å) contacts, for the two new faces together.", "The slab is bare and stoichiometric. A learned potential (PET-OMat) chose its cut and starting positions, from which r²SCAN relaxed it, with its middle held. A reconstruction may have been missed.", "The remaining notes are on the crystal's structure and ground state.", "The gap in r²SCAN is typically 20 to 30% too narrow, by our tests."], "caution": "Some of these results are doubtful; see the notes after them.", "structure": {"cell": {"a": 11.003, "b": 6.113, "c": 8.377}, "sites": [["Mg", "4c", 0.0709, 0.25, 0.1589], ["Si", "4c", 0.0817, 0.25, 0.8679], ["Si", "4c", 0.4155, 0.25, 0.1012], ["B", "4c", 0.1007, 0.25, 0.4454], ["B", "4c", 0.1534, 0.25, 0.6487], ["B", "4c", 0.3526, 0.25, 0.3454], ["B", "4c", 0.403, 0.25, 0.5569], ["B", "8d", 0.1693, 0.5148, 0.9668], ["B", "8d", 0.1728, 0.017, 0.5301], ["B", "8d", 0.2082, 0.5919, 0.1662], ["B", "8d", 0.213, 0.091, 0.3335]], "relaxed_in": "r²SCAN", "starting_structure": "a measured one from the Crystallography Open Database", "slab": {"atoms": 180, "thickness_A": 25.1, "surface_cell": {"a": 6.11, "b": 11.0, "gamma": 90.0}}}, "values": {"surface_energy_J_per_m2": 2.81, "ionisation_energy_eV": 5.3, "electron_affinity_eV": 3.19, "ionisation_energy_hse06_eV": 5.62, "electron_affinity_hse06_eV": 2.98, "gap_at_face_eV": 0.31, "filled_surface_states_above_valence_top_eV": 0.9, "empty_surface_states_below_conduction_bottom_eV": 0.91, "tensile_surface_stress_averaged_over_directions_N_per_m": -1.6, "outer_atoms_move_out_from_slab_middle_A": {"B": {"least": -0.2, "greatest": 0.0}, "Mg": 0.8}}, "ground_state": {"method": "r²SCAN", "program": "dft", "energy_above_hull_meV_per_atom": 0, "magnetic_order": "none"}, "notes_on_the_results": {"notes": ["Relaxing moves Mg atoms by up to 1.2 Å, so the values are of a face that has rearranged, and may no longer end as it was cut.", "The face's states suggest that broken Si–B and B–B bonds are left dangling, and a face that rebonds can have a far lower energy and other band edges."]}, "run_times": {"this_property": ["The learned potential PET-OMat, first guess at the structure, which DFT may not use (60 atoms): 14 s on 4 vCPUs (AMD EPYC).", "The learned potential PET-OMat, screening and relaxations of candidate slabs, 4 runs: from 3.5 min (at most 128 atoms, 1 face) to 19 min (at most 200 atoms, 7 faces) on 16 vCPUs (AMD EPYC), summing to 32 min.", "r²SCAN relaxation in a fixed cell, 7 runs (cell with vacuum): from 23 s (60 atoms, 6 k-points, 11 steps) to 5.2 min (180 atoms, 18 k-points, 6 steps) on 16 vCPUs (AMD EPYC), summing to 15 min.", "r²SCAN single point, 15 runs: from 8 s (60 atoms, 6 k-points, cell with vacuum) to 6.8 min (180 atoms, 36 k-points, cell with vacuum) on 16 vCPUs (AMD EPYC), summing to 23 min.", "r²SCAN single point with band energies, 2 runs (cell with vacuum): 63 s (120 atoms, 20 k-points, bands at 16 k-points) and 3.1 min (180 atoms, 15 k-points, bands at 14 k-points) on 16 vCPUs (AMD EPYC).", "r²SCAN single point with band energies, 2 runs (60 atoms, bands at 1 k-point): 20 s (16 k-points) and 20 s (18 k-points) on 4 vCPUs (AMD EPYC).", "HSE06 single point with band energies (60 atoms, 16 k-points, bands at 4 k-points): 39 s on 32 vCPUs (AMD EPYC).", "HSE06 single point, 2 runs (6 k-points, cell with vacuum): 4.5 min (60 atoms) and 37 min (120 atoms) on 16 vCPUs (AMD EPYC).", "HSE06 single point (120 atoms, 8 k-points, cell with vacuum): 42 min on 32 vCPUs (AMD EPYC).", "Together these used 54 vCPU-hours.", "These runs were for 4 cuts of its faces together."]}}